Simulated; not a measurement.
{"formula": "SrHfF6", "space_group": "Fm-3m", "property": "effective masses", "method": {"name": "r²SCAN without spin–orbit coupling or phonons, as the bare bands' conductivity masses, averaged over each edge's carriers at 300 K", "program": "The DFT code and BoltzTraP2 26.3.1", "known_error": "We have no test on bands as narrow as its holes', whose masses depend strongly on the functional, and whose real carriers often hop as small polarons, while in our tests the electrons' masses of 12 semiconductors were 8% off HSE06's."}, "notes": ["The distance to the next band is the least at one k-point, among the states within 0.1 eV of the edge.", "The remaining notes are on the crystal's structure and ground state.", "The gap of a halide in r²SCAN is typically 25 to 35% too narrow, by our tests."], "caution": "The crystal's structure or ground state is in some doubt; see the notes after the results.", "structure": {"cell": {"a": 8.836}, "sites": [["Sr", "4a", 0, 0, 0], ["Hf", "4b", 0.5, 0.5, 0.5], ["F", "24e", 0.2733, 0, 0]], "relaxed_in": "r²SCAN", "starting_structure": "a calculated one from the Open Quantum Materials Database"}, "values": {"electron_mass_mₑ": 0.67, "electron_density_of_states_mass_mₑ": 0.66, "effective_density_of_conduction_states_at_300_K_per_cm3": 1.4e+19, "conduction_bottom_at": "Γ", "distance_to_the_next_conduction_band_eV": 0.49, "hole_mass_mₑ": 8.1, "hole_density_of_states_mass_mₑ": 26, "effective_density_of_valence_states_at_300_K_per_cm3": 3.3e+21, "valence_top_at": "Γ", "distance_to_the_next_valence_band_eV": 0.0}, "ground_state": {"method": "r²SCAN", "program": "dft", "energy_above_hull_meV_per_atom": 51, "magnetic_order": "none"}, "notes_on_the_results": {"notes": ["Three bands meet at the valence top, to within 5 meV.", "The remaining notes are on the crystal's structure and ground state.", "The crystal lies 51 meV per atom above another structure of this formula, one from OQMD in space group Cmme.", "Another structure of this formula, a measured one (COD 2021000) in space group P2_1/c, lies 36 meV per atom below the crystal."]}, "run_times": {"this_property": ["r²SCAN single point with band energies, 4 runs (8 atoms, 4×4×4 k-mesh): from 7 s (bands at 1 k-point) to 20 s (bands at 107 k-points) on 4 vCPUs (Intel Xeon), summing to 58 s.", "r²SCAN single point with band energies, 2 runs (8 atoms, 4×4×4 k-mesh, bands at 320 k-points): 12 to 19 s each on 16 vCPUs (Intel Xeon).", "BoltzTraP2, band interpolation and Boltzmann transport (8 atoms, 10 bands, 162 irreducible k-points): 7 s on 4 vCPUs (Intel Xeon).", "Together these used 13 vCPU-minutes."]}}